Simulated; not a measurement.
{"material": "amorphous Zr₆₂Nb₂₂P₁₀Si₆", "nominal_atomic_percent": {"Nb": 22.0, "P": 10.0, "Si": 6.0, "Zr": 62.0}, "how_its_cells_were_made": "The learned potential PET-MAD-S 1.6 cooled 6 melts of about 100 atoms (starting temperature 2400 to 2800 K) at 26 to 31 K/ps, with its pressure corrected to DFT's, to 45% of their starting temperature, and then to 300 K in a few ps. VASP, in r²SCAN at one k-point, without spin, then relaxed each glass's atoms and volume at 0 K. So fast a quench leaves more disorder than a real glass has, and the composition may really crystallise or unmix.", "cell": "Number 6 of 6. One cell's values scatter about the glass's.", "atoms_in_the_cell": {"Nb": 22, "P": 10, "Si": 6, "Zr": 62}, "structure": {"method": "A learned potential's quench, relaxed in r²SCAN by VASP.", "cubic_cell_side_angstrom": 12.693, "positions_angstrom": {"Nb": [[6.42, 7.88, 11.12], [1.14, 10.16, 1.48], [7.0, 2.76, 11.94], [1.83, 8.74, 11.96], [7.11, 10.45, 12.33], [2.88, 3.56, 1.07], [2.27, 5.98, 0.3], [6.11, 6.21, 5.72], [3.39, 6.1, 5.01], [7.24, 1.99, 7.22], [7.88, 5.63, 11.33], [8.35, 1.79, 1.84], [12.45, 4.46, 0.22], [7.59, 6.81, 3.77], [4.53, 1.13, 7.14], [9.12, 1.32, 9.77], [7.56, 3.66, 4.03], [5.93, 11.19, 7.08], [12.15, 1.93, 4.98], [3.7, 11.09, 5.92], [10.87, 5.71, 10.6], [2.38, 10.7, 3.59]], "P": [[10.57, 4.96, 8.09], [4.11, 7.68, 12.42], [11.47, 9.71, 2.3], [0.08, 2.38, 7.46], [3.28, 3.66, 3.69], [0.63, 6.29, 11.11], [11.25, 12.13, 6.16], [9.98, 3.16, 4.55], [10.04, 7.2, 4.63], [7.73, 11.04, 5.2]], "Si": [[2.6, 8.66, 5.11], [8.3, 0.41, 12.17], [4.82, 11.49, 3.27], [10.04, 5.99, 0.35], [0.15, 12.63, 1.06], [4.63, 11.93, 11.76]], "Zr": [[2.36, 4.22, 10.82], [6.19, 6.3, 8.73], [6.41, 0.62, 4.64], [11.25, 7.47, 6.98], [1.07, 5.14, 2.98], [11.59, 2.96, 9.82], [9.44, 11.2, 10.56], [9.46, 8.13, 2.03], [2.16, 2.05, 9.0], [1.84, 11.71, 11.42], [4.11, 1.87, 11.68], [2.03, 3.38, 5.98], [5.42, 3.15, 9.43], [7.17, 9.75, 9.09], [4.87, 5.59, 2.79], [11.06, 0.67, 11.81], [12.64, 7.98, 3.97], [6.39, 7.81, 1.27], [8.97, 7.17, 8.9], [4.3, 10.06, 0.96], [2.98, 0.14, 1.37], [4.34, 9.65, 10.39], [8.71, 12.09, 7.35], [9.72, 3.37, 12.26], [3.62, 12.16, 8.99], [12.12, 8.26, 9.92], [12.39, 11.92, 3.7], [9.43, 8.36, 11.63], [1.43, 6.96, 6.76], [10.45, 9.95, 8.05], [1.47, 0.18, 6.49], [7.95, 8.55, 6.27], [10.49, 5.16, 2.9], [3.04, 6.97, 9.9], [12.04, 12.58, 8.92], [10.17, 10.01, 4.7], [8.83, 5.24, 6.12], [9.79, 11.62, 1.39], [1.65, 9.86, 8.92], [1.01, 1.88, 12.08], [2.76, 7.86, 2.36], [5.21, 3.48, 5.58], [3.48, 1.02, 4.28], [10.13, 2.26, 7.07], [5.47, 2.7, 2.17], [7.65, 4.99, 1.41], [11.11, 2.06, 2.15], [4.32, 8.52, 7.37], [0.43, 10.04, 6.22], [0.58, 4.98, 8.61], [8.43, 3.92, 9.22], [6.18, 0.07, 1.15], [3.66, 5.04, 7.76], [7.36, 10.43, 2.71], [11.86, 10.41, 12.05], [11.95, 4.74, 5.72], [1.19, 1.98, 2.8], [5.05, 5.11, 12.16], [12.33, 7.42, 0.75], [5.15, 8.81, 4.23], [6.5, 0.18, 9.96], [9.41, 0.5, 4.39]]}}, "density": {"method": "The volume that VASP's r²SCAN gave after the learned potential's quench.", "known_error": "Against 31 measured amorphous metals it was 3% high on average, and its root-mean-square error in a change was 9%.", "g_per_cm3": 6.64}, "resistivity": {"method": "Calculated by the Kubo–Greenwood formula, in r²SCAN without spin, by our plane-wave PAW DFT code, at 500 eV on a shifted 3×3×3 mesh. The formula's delta function is broadened to a half-width of 0.1 eV at 1/e of its height. The conductivity is averaged over the axes. The structure is VASP's relaxed one, with no thermal motion, so the temperature enters only by the Fermi function. Spin–orbit coupling, localisation beyond the cell, and a real sample's impurities, voids and surfaces are left out.", "known_error": "It narrowly missed our bar on 93 measured amorphous metals with under 40% of Mn, Fe and Co. It was about 10% low on average, and the root-mean-square error of the logarithm was 26% (32% among films), against 53% for one constant. By a split made afterwards, the 71 that are based on transition metals give 21% against 28%, with 83% of clearly different pairs in the right order, where our bar is 85%. All ten that measure over 300 µΩ cm came out at 0.4 to 0.7 of that. Only one of the 93 held nitrogen, and none was a boride or phosphide of an early transition metal.", "at_300_k_microohm_cm": 179.0, "at_other_broadenings_microohm_cm": {"0.05 eV": 189.0, "0.2 eV": 170.0, "0.4 eV": 159.0}, "notes_on_the_results": {"cautions": ["Among the checked alloys that were calculated at 100 to 200 µΩ cm, one constant did as well as this method (22%), so a small difference from another such alloy may not be real."]}}, "density_of_states": {"method": "Our sums over the same levels, in r²SCAN without spin, by our plane-wave PAW DFT code, each broadened by exp(−x²/s²) with s = 0.15 eV, and counting both spins.", "known_error": "It wasn't checked against measurements. A measured Sommerfeld coefficient is larger than the bare one, by the electrons' coupling to vibrations and spins.", "at_the_fermi_level_per_ev_and_atom": 0.86}, "run_times": ["r²SCAN ground state and Kubo–Greenwood sums in our DFT code (100 atoms): 321 s on 16 vCPUs (AMD EPYC)."]}